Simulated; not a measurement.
{"material": "amorphous B₅₁N₃₅C₁₄ at 2.341 g/cm³", "nominal_atomic_percent": {"B": 51.0, "C": 14.0, "N": 35.0}, "how_its_cells_were_made": "Learned potentials (NEPs) cooled 6 melts of about 100 atoms (starting temperature 3900 to 4500 K) at 8.5 to 38 K/ps, at the stated density. Of several coolings of each, the amorphous one of lowest energy was annealed by the learned potential PET-MAD. The amorphous ones were 6 from NEP89. VASP, in r²SCAN+rVV10 without spin, then relaxed each glass's atoms at 0 K. Springs hindered gas molecules from forming while it was hot. The density is an input. So fast a quench leaves far more dangling bonds than a real film has, and the composition may really crystallise or unmix.", "cell": "Number 2 of 6. One cell's values scatter about the glass's.", "atoms_in_the_cell": {"B": 51, "C": 14, "N": 35}, "structure": {"method": "A learned potential's quench, last relaxed in r²SCAN+rVV10 by our DFT code.", "cubic_cell_side_angstrom": 9.503, "positions_angstrom": {"B": [[2.34, 6.16, 9.09], [2.97, 6.74, 2.84], [9.23, 8.06, 8.76], [5.01, 0.99, 3.29], [7.14, 9.03, 3.48], [9.47, 2.31, 8.06], [5.24, 3.47, 3.44], [0.27, 4.06, 9.49], [1.27, 2.56, 4.16], [4.44, 4.63, 9.17], [9.09, 8.33, 5.32], [3.98, 3.17, 5.48], [3.11, 0.84, 9.34], [7.88, 4.8, 8.06], [1.78, 1.85, 5.6], [6.56, 8.07, 5.93], [3.26, 8.4, 8.25], [7.03, 6.85, 2.31], [1.23, 4.88, 4.84], [9.48, 3.13, 2.25], [8.07, 0.7, 5.25], [7.25, 2.12, 3.06], [7.95, 2.44, 7.16], [4.96, 5.6, 2.4], [2.5, 8.58, 1.02], [2.78, 1.45, 2.14], [7.21, 4.45, 2.28], [4.33, 2.52, 0.76], [3.41, 9.0, 3.53], [2.99, 4.23, 3.31], [3.68, 1.25, 6.87], [1.09, 6.97, 7.15], [1.55, 0.04, 7.39], [4.75, 7.75, 5.88], [0.65, 0.74, 0.67], [2.31, 3.85, 1.14], [4.93, 8.12, 2.47], [5.46, 9.06, 6.85], [5.59, 0.59, 9.15], [6.84, 6.72, 6.99], [8.09, 0.67, 8.81], [9.08, 5.71, 6.15], [6.4, 2.84, 9.04], [5.19, 6.43, 7.39], [5.92, 1.92, 6.11], [8.71, 8.31, 1.59], [1.1, 4.5, 7.32], [9.23, 0.83, 2.9], [6.89, 8.2, 7.86], [5.71, 4.05, 7.17], [8.54, 6.0, 0.72]], "C": [[2.26, 7.73, 9.23], [9.5, 0.2, 5.51], [3.29, 8.12, 2.27], [3.1, 5.11, 0.53], [2.13, 0.63, 0.96], [5.57, 8.73, 8.42], [6.84, 1.42, 9.16], [1.17, 8.2, 8.12], [2.64, 7.04, 4.5], [3.36, 5.4, 2.25], [0.34, 6.98, 5.68], [4.52, 7.87, 7.67], [1.51, 6.4, 4.88], [3.58, 8.01, 4.8]], "N": [[7.95, 5.75, 6.99], [8.66, 4.9, 9.26], [7.52, 8.66, 4.99], [5.76, 6.64, 5.83], [4.98, 0.88, 6.44], [9.35, 0.07, 1.7], [7.35, 1.75, 6.07], [5.19, 3.46, 0.11], [5.83, 2.17, 3.35], [2.92, 0.41, 7.89], [7.75, 8.02, 2.57], [0.57, 2.02, 3.06], [4.87, 5.08, 7.85], [5.59, 6.87, 2.32], [5.83, 4.5, 2.7], [8.0, 3.23, 2.45], [1.67, 3.97, 3.9], [3.18, 2.79, 1.64], [0.88, 3.45, 8.27], [3.53, 0.93, 3.3], [3.02, 2.34, 6.19], [4.02, 3.71, 4.17], [4.41, 1.18, 0.21], [1.13, 0.71, 6.2], [9.44, 1.28, 9.05], [7.74, 5.69, 1.86], [7.89, 0.9, 3.51], [7.02, 3.62, 7.84], [5.65, 9.2, 3.1], [9.01, 7.33, 0.51], [0.43, 4.5, 6.01], [0.83, 3.82, 1.29], [1.67, 5.79, 7.8], [8.13, 8.84, 8.27], [5.3, 3.24, 6.13]]}}, "density": {"method": "It's an input.", "g_per_cm3": 2.34}, "pressure": {"method": "The static pressure at that density, in r²SCAN+rVV10 by our DFT code.", "known_error": "It was within 1.5 GPa of VASP's in 19 films. It depends on the quench, and isn't a prediction of a deposited film's stress.", "gpa": 3.6}, "thermal_conductivity": {"method": "Calculated by the harmonic theory of Allen and Feldman, in r²SCAN+rVV10 without spin, by our plane-wave PAW DFT code. That relaxed the cell's atoms again at its volume, to 0.003 eV/Å, and found its force constants by perturbation theory, at 500 eV and the k-point (¼, ¼, ¼). They were interpolated to 4×4×4 wavevectors. The long-ranged forces of the Born charges are left out in this cell, where the filled and empty levels at that k-point, which may be a defect's, lie within 0.5 eV, and the levels there are smeared by 0.05 eV. A mode's diffusivity sums its couplings to the others by the heat flux, and we gave that sum's delta function a Gaussian's standard deviation of 2.4 meV, which is four spacings of the lower half of the modes. The modes have Bose–Einstein statistics, and the structure is frozen at every temperature. Anharmonicity, the long free paths of sound waves, any electrons' heat and a film's interfaces are left out.", "known_error": "It failed its check, and can read far too low. For 17 films of silicon nitride, silicon and carbon at room temperature, it gave a median 0.7 of the measured value, and 0.4 to 1.0 for eight in ten. It told them apart no better than one constant does. Hydrogenated silicon came out at a third of the measured value, and a bulk diamond-like carbon at under a tenth. Three carbon films read 0.8 to 1.5 at room temperature, and 0.4 to 0.9 at 100 K.", "cautions": ["Some of these results are doubtful; see the notes after them."], "at_300_k_w_per_m_k": 1.63, "along_x_y_and_z_at_300_k_w_per_m_k": [1.74, 1.98, 1.16], "by_temperature_w_per_m_k": {"100 K": 0.411, "150 K": 0.742, "200 K": 1.07, "250 K": 1.37, "300 K": 1.63, "400 K": 2.01, "500 K": 2.26, "600 K": 2.43}, "notes_on_the_results": {"cautions": ["In this cell, halving or doubling the Gaussian changes the value at 100 K by 13%."]}}, "run_times": ["r²SCAN+rVV10 relaxation, perturbation theory and Allen–Feldman sums in our DFT code (100 atoms): 435 s on 16 vCPUs (AMD EPYC)."]}